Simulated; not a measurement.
{"material": "amorphous SiO₂/largely crystalline HfO₂ with an oxide layer of 50% Ge and 50% La", "family": "dipole layers between amorphous silica and largely crystalline hafnia", "design": {"dopant": "Ge", "codopant": "La", "share": 50}, "added_cations_1e14_per_cm2": {"Ge": 3.63, "La": 3.63}, "method": "Learned potentials made this structure. NEP89 quenched the two films, and PET-MAD relaxed them, and then, with every mass set to 25 u, melted the middle of the stack at 5000 K, held it at 3200 K for 4.5 ps, cooled it to 1400 K in 9 ps and then to 100 K, and relaxed it. r²SCAN at 500 eV (PAW, Γ point, dipole correction) then relaxed it for up to 12 steps, towards 0.12 eV/Å. Atoms tagged 0 stayed where the potentials put them, and those tagged 2 moved as one body. The undoped stacks' and crystalline oxides' values were calculated beforehand in the DFT code, with the same PAW files. A threshold shift is the vacuum step of a blank, which is the same stack with a layer of HfO₂, less this stack's.", "check_against_measurements": "This method missed its check: for six elements, differences between mean shifts were 0.32 V off, where 0.25 was allowed and predicting no change gives 0.44. That supports a large change's direction, and not its size. The other quantities are unchecked. No measured shift was compared for Ge.", "limits": "There is no silicon channel, gate metal or fixed charge, and the layer was put at the interface by hand. The potentials have no explicit long-range electrostatics. PET-MAD's energies favour large dipoles more than r²SCAN's do, so it probably exaggerates differences between layers. The slab's free faces can set its gap. The melt's height is fixed by an assumed volume for each oxide, which the added thickness mostly repeats.", "note": "This is one small glass. Its step scatters from glass to glass by 0.6 to 1.2 V, depending on the layer, so only the mean of many is a prediction. A state's shares are as the DFT code divides it among the atoms, and another division would give other shares.", "zero_of_the_shifts": "The blank only adds HfO₂ to HfO₂, which should shift nothing, yet its vacuum step lies 0.26 ± 0.05 V from that of the stack with no layer, for an unknown cause. So the zero of these shifts is unsure by about that much, and those from the blank were mostly more negative than the measured ones.", "threshold_shift_of_all_cells_V": {"mean": -0.325, "standard_error": 0.071, "cells": 128, "mean_from_the_stack_with_no_layer": -0.06}, "r2SCAN": {"vacuum_step_hafnia_less_silica_eV": -0.699, "slab_gap_eV": 4.191, "highest_filled_state_shares": {"O": 0.95, "Si": 0.0, "Hf": 0.04, "La": 0.0, "Ge": 0.0}, "lowest_empty_state_shares": {"O": 0.41, "Si": 0.0, "Hf": 0.59, "La": 0.0, "Ge": 0.0}, "threshold_shift_V": -0.886, "largest_force_left_eV_per_angstrom": 0.1, "dopants": {"Ge": {"effective_coordination_number": 4.18, "oxygen_bond_angstrom": 1.784, "share_of_its_oxygens_on_Si": 0.4, "share_of_its_oxygens_on_Hf": 0.33}, "La": {"effective_coordination_number": 5.55, "oxygen_bond_angstrom": 2.438, "share_of_its_oxygens_on_Si": 0.45, "share_of_its_oxygens_on_Hf": 0.5}}, "Si_O_Si_bridges": 39, "oxygens_on_one_Si": 18, "O_O_bonds": 0}, "structure_from_the_learned_potentials": {"cell_angstrom": [10.5, 10.5, 29.0], "elements": "O O Si O O O O Si O O O Si O O O Si O Si Si O O O O O O O Si O Si Si O O O Si O O Si O Si O Si O O O O Si O O Si O Si O O O O Si O O Si O O Si Si O O Si Si O Si Si O O O Hf O Hf O Hf Hf Hf Hf Hf O O O O O Hf O O O O O O O Hf O Hf O Hf O Hf O O Hf O Hf O Hf O O O Hf O O O O Hf O O O O O Hf O Hf Hf O O O Hf O Hf O O O O Hf O Hf O O O O La O O La La La O Ge O O O O O Ge O O O O Ge Ge O O", "tags": "0111011001111001111101001101100101010000011001100000110001111011000011011112221212222212111212112221222111221211112221221212112112111111222221211111111111111111111111", "positions_angstrom": [[8.967, 6.445, 8.068], [6.852, 6.346, 14.611], [0.041, 7.088, 13.619], [4.962, 6.737, 9.653], [9.405, 0.626, 7.955], [3.726, 6.212, 13.842], [9.648, 5.242, 10.312], [9.169, 3.607, 6.2], [5.308, 5.463, 5.241], [0.455, 2.105, 16.53], [3.162, 3.556, 12.989], [4.214, 4.638, 13.541], [0.464, 6.033, 12.388], [7.286, 8.563, 7.832], [1.901, 3.538, 7.482], [9.133, 9.644, 14.113], [7.302, 0.497, 9.6], [2.111, 4.406, 8.9], [8.878, 0.123, 9.383], [0.939, 9.599, 11.592], [4.008, 9.13, 7.321], [3.706, 4.613, 8.961], [6.119, 5.39, 7.673], [0.86, 5.498, 8.742], [1.027, 1.56, 12.462], [3.797, 9.338, 14.049], [3.455, 10.267, 8.317], [7.715, 9.837, 14.95], [1.957, 8.659, 10.751], [6.698, 5.622, 6.122], [3.082, 10.198, 5.159], [9.806, 0.853, 10.479], [2.336, 0.606, 7.493], [5.714, 0.321, 10.051], [7.866, 4.524, 5.774], [6.451, 0.14, 17.488], [9.377, 0.523, 6.328], [7.292, 7.122, 5.766], [1.704, 3.716, 5.879], [3.676, 7.601, 5.026], [1.979, 0.696, 5.898], [1.109, 7.332, 10.285], [5.546, 9.197, 10.133], [3.804, 6.419, 7.206], [4.608, 0.813, 8.839], [1.959, 2.743, 16.314], [1.704, 4.177, 15.621], [8.884, 2.026, 5.875], [8.414, 7.812, 8.743], [9.402, 3.874, 7.785], [4.685, 5.792, 8.397], [0.396, 0.261, 5.75], [1.697, 4.469, 10.574], [9.282, 0.182, 12.883], [2.661, 4.949, 5.316], [9.754, 5.168, 8.69], [0.123, 4.007, 5.517], [0.029, 6.81, 19.783], [7.107, 0.469, 16.016], [6.047, 7.461, 12.052], [7.512, 7.296, 9.996], [7.172, 8.71, 6.198], [0.663, 5.828, 10.729], [5.31, 0.977, 11.448], [8.358, 9.813, 5.829], [4.127, 9.036, 5.705], [3.829, 6.07, 5.623], [2.122, 2.226, 5.322], [6.008, 7.7, 10.443], [0.048, 0.443, 11.871], [5.762, 9.239, 5.532], [9.313, 9.016, 9.337], [9.063, 3.018, 18.754], [9.226, 3.285, 16.718], [5.7, 3.086, 17.524], [3.933, 9.341, 22.44], [0.432, 5.46, 23.919], [2.18, 1.505, 23.543], [10.22, 10.464, 17.016], [7.429, 4.097, 22.45], [5.779, 3.244, 19.522], [2.182, 6.757, 23.548], [9.172, 5.507, 21.968], [7.434, 7.905, 23.974], [9.169, 0.257, 21.956], [0.431, 7.903, 23.97], [9.424, 3.668, 14.668], [0.431, 4.094, 22.445], [5.462, 8.201, 18.652], [2.349, 8.179, 18.751], [9.984, 5.034, 17.647], [5.684, 8.227, 22.159], [3.63, 7.153, 16.63], [2.18, 5.506, 21.964], [7.471, 4.205, 20.381], [9.258, 8.441, 19.456], [7.429, 2.652, 23.972], [7.431, 9.343, 22.44], [9.178, 2.981, 22.156], [9.236, 5.124, 19.577], [9.18, 8.227, 22.156], [0.43, 9.342, 22.441], [7.426, 0.21, 23.914], [0.408, 4.18, 20.395], [5.899, 6.753, 20.077], [9.204, 0.068, 18.84], [9.177, 1.506, 23.542], [5.679, 2.98, 22.158], [2.071, 10.343, 19.637], [5.682, 5.509, 21.966], [2.762, 2.791, 17.751], [2.184, 5.304, 18.764], [2.12, 3.37, 19.6], [3.936, 9.724, 20.354], [3.933, 0.207, 23.913], [2.183, 2.978, 22.153], [0.431, 2.65, 23.965], [9.06, 1.549, 20.065], [5.678, 0.258, 21.954], [3.932, 7.902, 23.97], [7.075, 1.532, 19.982], [2.181, 8.227, 22.156], [3.993, 6.928, 20.538], [5.683, 6.756, 23.552], [9.878, 8.45, 17.569], [4.544, 1.49, 17.054], [5.679, 1.503, 23.543], [3.027, 1.744, 15.562], [3.924, 3.762, 20.376], [0.423, 0.21, 23.912], [5.763, 10.323, 19.517], [7.98, 6.78, 19.479], [2.111, 6.688, 20.152], [7.375, 9.219, 20.319], [9.384, 8.185, 13.357], [4.621, 1.514, 19.19], [7.428, 5.46, 23.93], [9.18, 6.758, 23.552], [3.928, 2.65, 23.972], [3.931, 4.094, 22.447], [2.178, 0.255, 21.96], [8.446, 1.359, 16.37], [3.931, 5.46, 23.922], [0.481, 9.333, 20.369], [0.888, 3.639, 13.314], [5.77, 1.13, 15.328], [3.959, 10.105, 17.678], [4.166, 1.065, 13.423], [1.079, 6.515, 16.874], [5.454, 5.41, 16.51], [5.448, 4.8, 12.463], [3.133, 7.857, 13.52], [9.949, 6.208, 14.87], [8.216, 5.274, 12.841], [1.461, 7.625, 14.208], [2.65, 9.489, 9.538], [7.751, 4.634, 16.23], [3.88, 8.371, 17.824], [10.337, 9.849, 15.146], [5.589, 5.274, 18.888], [3.057, 8.032, 11.761], [4.794, 4.04, 14.915], [6.618, 6.036, 12.87], [8.412, 5.196, 14.652], [1.452, 10.454, 17.77], [1.066, 1.638, 19.864]]}, "structure_after_r2SCAN": {"cell_angstrom": [10.5, 10.5, 29.0], "elements": "O O Si O O O O Si O O O Si O O O Si O Si Si O O O O O O O Si O Si Si O O O Si O O Si O Si O Si O O O O Si O O Si O Si O O O O Si O O Si O O Si Si O O Si Si O Si Si O O O Hf O Hf O Hf Hf Hf Hf Hf O O O O O Hf O O O O O O O Hf O Hf O Hf O Hf O O Hf O Hf O Hf O O O Hf O O O O Hf O O O O O Hf O Hf Hf O O O Hf O Hf O O O O Hf O Hf O O O O La O O La La La O Ge O O O O O Ge O O O O Ge Ge O O", "tags": "0111011001111001111101001101100101010000011001100000110001111011000011011112221212222212111212112221222111221211112221221212112112111111222221211111111111111111111111", "positions_angstrom": [[8.967, 6.445, 8.068], [7.121, 6.09, 14.586], [0.27, 6.895, 13.635], [4.983, 6.725, 9.657], [9.405, 0.626, 7.955], [3.759, 5.856, 13.571], [9.661, 5.226, 10.308], [9.169, 3.607, 6.2], [5.308, 5.463, 5.241], [0.846, 1.754, 16.428], [3.534, 3.189, 12.868], [4.507, 4.362, 13.401], [0.625, 5.884, 12.37], [7.286, 8.563, 7.832], [1.901, 3.538, 7.482], [9.403, 9.415, 14.084], [7.314, 0.437, 9.519], [2.119, 4.392, 8.884], [8.894, 0.09, 9.37], [1.0, 9.545, 11.567], [4.008, 9.13, 7.321], [3.712, 4.606, 8.935], [6.119, 5.39, 7.673], [0.86, 5.498, 8.742], [1.04, 1.507, 12.396], [4.114, 8.995, 14.016], [3.455, 10.267, 8.317], [8.035, 9.485, 14.996], [2.011, 8.598, 10.743], [6.698, 5.622, 6.122], [3.082, 10.198, 5.159], [9.795, 0.798, 10.492], [2.336, 0.606, 7.493], [5.749, 0.279, 10.01], [7.866, 4.524, 5.774], [6.842, -0.205, 17.464], [9.377, 0.523, 6.328], [7.292, 7.122, 5.766], [1.704, 3.716, 5.879], [3.676, 7.601, 5.026], [1.979, 0.696, 5.898], [1.142, 7.284, 10.293], [5.575, 9.158, 10.211], [3.804, 6.419, 7.206], [4.608, 0.813, 8.839], [2.342, 2.404, 16.234], [2.086, 3.856, 15.585], [8.884, 2.026, 5.875], [8.414, 7.812, 8.743], [9.402, 3.874, 7.785], [4.685, 5.792, 8.397], [0.396, 0.261, 5.75], [1.718, 4.398, 10.535], [9.375, -0.003, 12.888], [2.661, 4.949, 5.316], [9.754, 5.168, 8.69], [0.123, 4.007, 5.517], [0.542, 6.422, 19.65], [7.473, 0.16, 16.006], [6.158, 7.303, 12.086], [7.534, 7.287, 9.995], [7.172, 8.71, 6.198], [0.692, 5.774, 10.714], [5.442, 0.983, 11.395], [8.358, 9.813, 5.829], [4.127, 9.036, 5.705], [3.829, 6.07, 5.623], [2.122, 2.226, 5.322], [6.036, 7.646, 10.493], [0.084, 0.366, 11.85], [5.762, 9.239, 5.532], [9.344, 8.994, 9.309], [9.556, 2.62, 18.623], [9.626, 2.971, 16.579], [6.101, 2.713, 17.475], [4.459, 8.928, 22.352], [0.958, 5.047, 23.832], [2.706, 1.092, 23.455], [10.634, 10.138, 16.948], [7.954, 3.684, 22.362], [6.272, 2.869, 19.463], [2.707, 6.344, 23.46], [9.697, 5.095, 21.88], [7.959, 7.492, 23.887], [9.695, -0.156, 21.869], [0.957, 7.49, 23.882], [9.788, 3.438, 14.544], [0.957, 3.681, 22.357], [5.937, 7.791, 18.518], [2.837, 7.776, 18.655], [10.389, 4.684, 17.542], [6.21, 7.814, 22.071], [4.072, 6.819, 16.486], [2.706, 5.094, 21.876], [8.028, 3.751, 20.304], [9.761, 8.056, 19.374], [7.954, 2.239, 23.884], [7.956, 8.93, 22.352], [9.703, 2.568, 22.068], [9.737, 4.728, 19.487], [9.706, 7.814, 22.068], [0.956, 8.929, 22.353], [7.951, -0.203, 23.826], [0.907, 3.773, 20.306], [6.413, 6.428, 20.005], [9.674, -0.3, 18.796], [9.702, 1.094, 23.454], [6.205, 2.568, 22.07], [2.583, 9.95, 19.512], [6.208, 5.096, 21.878], [3.171, 2.415, 17.664], [2.684, 4.909, 18.694], [2.63, 2.978, 19.539], [4.447, 9.302, 20.28], [4.458, -0.206, 23.825], [2.708, 2.565, 22.065], [0.957, 2.238, 23.877], [9.527, 1.214, 19.986], [6.204, -0.155, 21.866], [4.457, 7.489, 23.882], [7.548, 1.14, 19.906], [2.707, 7.815, 22.068], [4.505, 6.544, 20.465], [6.208, 6.343, 23.465], [10.338, 8.096, 17.474], [4.912, 1.141, 17.037], [6.205, 1.09, 23.455], [3.412, 1.409, 15.494], [4.437, 3.401, 20.298], [0.949, -0.203, 23.825], [6.238, 9.958, 19.467], [8.497, 6.387, 19.415], [2.627, 6.297, 20.07], [7.842, 8.791, 20.229], [9.624, 7.976, 13.312], [5.046, 1.145, 19.162], [7.954, 5.048, 23.842], [9.706, 6.345, 23.464], [4.454, 2.237, 23.884], [4.457, 3.681, 22.359], [2.704, -0.158, 21.872], [8.804, 1.061, 16.317], [4.457, 5.047, 23.834], [1.009, 8.923, 20.275], [1.286, 3.532, 13.217], [6.142, 0.825, 15.317], [4.353, 9.742, 17.661], [4.537, 0.764, 13.44], [1.479, 6.191, 16.829], [5.835, 5.048, 16.496], [5.731, 4.633, 12.347], [3.346, 7.587, 13.437], [10.193, 5.992, 14.865], [8.458, 5.086, 12.776], [1.705, 7.399, 14.208], [2.689, 9.455, 9.532], [8.103, 4.298, 16.141], [4.352, 7.998, 17.713], [10.668, 9.638, 15.034], [6.158, 4.894, 18.869], [3.137, 7.962, 11.714], [5.106, 3.838, 14.796], [6.866, 5.869, 12.838], [8.71, 4.93, 14.571], [1.87, 10.087, 17.668], [1.603, 1.24, 19.781]]}, "run_times": ["melt and quench of 2 cells with the learned potential PET-MAD, 64 runs (166 atoms): 2,904 to 7,029 s each on 4 vCPUs (AMD EPYC, Intel Xeon).", "r²SCAN relaxation, 128 runs (166 atoms): 100 to 1,535 s each on 16 vCPUs (AMD EPYC, Intel Xeon).", "HSE06 single point, 4 runs (166 atoms): 404 to 807 s each on 16 vCPUs (AMD EPYC, Intel Xeon)."]}